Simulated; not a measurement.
{"compound": "W(C12H10N3)2(NtBu)2", "formula": "C32H38N8W", "g_per_mol": 718.6, "ligands_with_charges_guessed_from_their_bond_lengths": {"C12H10N3": "c1ccc(N=N[N-]c2ccccc2)cc1, bound by 2 N", "NtBu": "CC(C)(C)[N-2], bound by 1 N"}, "crystal": "The start is a measured structure (at 295 K, El-Kadri et al., 2006, doi:10.1039/b515378f; COD 7006918). As it's used here, it's in P-1 and is made of molecules, with 2 C32H38N8W in a primitive cell.", "method": "Plane-wave PAW DFT in VASP 6.6.1, at 520 eV, without spin–orbit coupling. rev-vdW-DF2 relaxed the crystal, with its cell and in its starting symmetry unless a mode at Γ proved clearly unstable, and the free molecule. r²SCAN-D4, r²SCAN+rVV10 and, in all but the dearest crystals, PBE0-D4 are single points on those structures. The compound is taken to stay this crystal and to evaporate whole: melting, other crystal forms, the loss of a ligand and decomposition weren't calculated, so a value doesn't show that it can be sublimed. Each molecule is in a cube that keeps it over 9 Å from its images, with a dipole correction. The crystal's k-mesh is 2×2×1 for its energies, in a primitive cell of 8.4×9.9×19.3 Å, and repeats over at least 10.5 Å for its relaxation. PBE0's exact exchange is cut off at 7 Å in both phases. No larger or smaller molecule was tried in the vapour. Its vibrations weren't calculated, so it has no vapour pressure, and the crystal's stability is untested.", "known_errors": ["In a check against measurements, rev-vdW-DF2 met our marks for enthalpies and temperatures, but missed our mark for changes between like compounds. They're mostly halides, carbonyls, cyclopentadienyls and β-diketonates, with no amide or alkoxide. Some vibrations, single points and gases' shapes were redone after its first scores.", "On 69 measured crystals the enthalpy's mean error was 13% in rev-vdW-DF2, 13% in r²SCAN-D4, 19% in r²SCAN+rVV10 and 11% in PBE0-D4, with biases of +8%, +3%, +17% and +3%. Part of that is the measurements', as two of one compound differ by 13% on average, in the 39 that have several. In rev-vdW-DF2 the change between 92 like pairs was off by 14 kJ/mol (81% of its mean size), with the right sign in 40 of the 53 changes of 10 kJ/mol or more.", "On 29, the kelvins at which a measured pressure is reached were off by 8%, 12%, 8% and 12%, in that order of methods, and the pressures by a mean 1.0, 1.6, 1.0 and 1.7 powers of ten. For the 16 metal-organics, hypothetical packings included, log10 of the calculated pressure over the measured one averaged +1.2, +1.9, +0.1 and +2.4, and 9 M(acac)3's entropies of sublimation were 12 to 20% too high, which r²SCAN+rVV10's high enthalpies offset.", "Hypothetical packings were off by 24% in 25 enthalpies and 15% in 6 temperatures, in rev-vdW-DF2. The worst temperature, ZrBr4's, was off by -44%.", "A second DFT program, our DFT code, repeated 44 early crystals' static energies on the same structures. It differed by a mean 1.5% in r²SCAN+rVV10, but was always lower in rev-vdW-DF2: by 4 to 7% for compounds with carbon, and by up to 18% for halides.", "In small crystals, 680 eV (six tested) or finer grids (five) moved the static energies by 0.6% at most. Another 3 Å on the least vacuum and the mesh's least repeat (eleven) moved them by up to 0.3%, or 2% in SbI3. A larger cell for the vibrations moved six crystals' entropies by up to 1.6%, and their lowest optical modes by up to 7%, but in 39 whose first cell had forces of over 0.04 eV/Å it moved the entropy by up to 6%, and in 17 of those a low mode by 10 to 58%. ", "For a random 30 early molecules of over 35 atoms, a longer search of the gas's shapes, from another seed, gained at most 0.6 kJ/mol (0.3% of the static energy). "], "spin": {"net_unpaired_electrons": "0", "about": "The lowest that was found in r²SCAN, for the molecule in its starting shape. It's held in both phases, with the crystal's molecules parallel.", "others_in_kJ_per_mol_above_it": {"2": 195}}, "sublimation": [{"change": "W(C12H10N3)2(NtBu)2, crystal → W(C12H10N3)2(NtBu)2, gas", "static_energy_kJ_per_mol": {"rev-vdW-DF2": 178.4, "r²SCAN-D4": 167.3, "r²SCAN+rVV10": 188.8, "PBE0-D4": 162.8, "range": "26.0 kJ/mol, 15% of their mean size"}, "enthalpy_at_298_K_kJ_per_mol_guessed_as_2RT_less": {"rev-vdW-DF2": 173.4, "r²SCAN-D4": 162.4, "r²SCAN+rVV10": 183.8, "PBE0-D4": 157.8, "range": "26.0 kJ/mol, 15% of their mean size"}}], "parts_of_the_first_static_energy_kJ_per_mol": {"parting_the_rigid_molecules_in_rev-vdW-DF2": 192.0, "their_relaxing_in_the_gas_in_rev-vdW-DF2": -13.6, "the_D4_term_of_r²SCAN-D4": 121.3, "the_D4_term_of_PBE0-D4": 194.0}, "in_rev-vdW-DF2": {"mean_bonds_Å": {"measured": {"W–N": 2.065}, "relaxed_crystal": {"W–N": 2.079}, "gas": {"W–N": 2.071}}, "crystal": {"density_g_per_cm3": 1.528, "short_contacts_between_molecules_Å": {"N···H": 2.4, "C···H": 2.6, "C···C": 3.2}, "space_group": "P-1", "hall_symbol": "-P 1", "cell_Å_and_degrees": [8.408, 9.882, 19.306, 89.27, 88.695, 76.887], "fractional_sites": "W 0.3799 0.9075 0.7750; N 0.2329 0.8545 0.8294; N 0.4364 0.0529 0.8134; N 0.5939 0.8566 0.6971; N 0.5873 0.7433 0.7895; N 0.2156 0.9966 0.6958; N 0.3036 0.7803 0.6819; N 0.6726 0.7484 0.7309; N 0.2077 0.8898 0.6560; C 0.7722 0.9606 0.5036; C 0.7816 0.4309 0.9339; C 0.9073 0.3813 0.6449; C 0.3723 0.4013 0.5767; C 0.8412 0.8317 0.5336; C 0.6435 0.0512 0.5377; C 0.6647 0.5488 0.9545; C 0.8291 0.4149 0.8641; C 0.0473 0.3756 0.6835; C 0.8678 0.2579 0.6246; C 0.4405 0.4087 0.6415; C 0.2820 0.5223 0.5457; C 0.7854 0.7943 0.5979; C 0.5844 0.0147 0.6016; C 0.5975 0.6511 0.9063; C 0.7632 0.5161 0.8155; C 0.1472 0.2476 0.7013; C 0.9661 0.1293 0.6423; C 0.4170 0.5353 0.6757; C 0.2585 0.6496 0.5789; C 0.6563 0.8866 0.6324; C 0.6486 0.6360 0.8366; C 0.1086 0.1240 0.6800; C 0.3245 0.6566 0.6449; C 0.0607 0.8749 0.9341; C 0.1517 0.6467 0.8705; C 0.9537 0.8476 0.8157; C 0.5887 0.0922 0.9124; C 0.2815 0.1690 0.9127; C 0.4545 0.2917 0.8365; C 0.1023 0.8060 0.8630; C 0.4383 0.1514 0.8679; H 0.8173 0.9902 0.4535; H 0.8346 0.3519 0.9720; H 0.8272 0.4812 0.6314; H 0.3860 0.3019 0.5506; H 0.9395 0.7595 0.5061; H 0.5878 0.1505 0.5133; H 0.6255 0.5613 0.0089; H 0.9181 0.3222 0.8467; H 0.0808 0.4713 0.6991; H 0.7580 0.2616 0.5949; H 0.5111 0.3148 0.6664; H 0.2291 0.5169 0.4948; H 0.8412 0.6951 0.6221; H 0.4825 0.0840 0.6285; H 0.5073 0.7444 0.9221; H 0.7999 0.5032 0.7611; H 0.2590 0.2412 0.7300; H 0.9339 0.0331 0.6270; H 0.4678 0.5414 0.7269; H 0.1889 0.7445 0.5548; H 0.1683 0.8533 0.9675; H 0.9619 0.8358 0.9603; H 0.0199 0.9884 0.9280; H 0.1785 0.5988 0.8191; H 0.0521 0.6067 0.8955; H 0.2622 0.6154 0.9018; H 0.9258 0.9604 0.8051; H 0.8465 0.8208 0.8412; H 0.9775 0.7927 0.7659; H 0.5825 0.9899 0.9342; H 0.5936 0.1637 0.9553; H 0.7018 0.0804 0.8810; H 0.2732 0.0691 0.9366; H 0.1735 0.2054 0.8804; H 0.2792 0.2454 0.9540; H 0.5594 0.2764 0.7999; H 0.4746 0.3625 0.8774; H 0.3433 0.3427 0.8091"}, "gas": {"W(C12H10N3)2(NtBu)2": {"search": "The learned potential OrbMol-v2 relaxed 40 shaken starts, with any groups turned, and no other isomer tried. DFT relaxed the shape that it has in the crystal's start, and the potential's lowest. They ended within 0.3 kJ/mol.", "ligand_atoms_at_bonding_distance": "W has 6 N", "dipole_D": 0.74, "structure_Å": "W 0.408 -0.569 0.064; N 1.316 -1.055 1.511; N 0.669 -1.748 -1.237; N -1.455 0.359 -0.966; N -1.592 -1.001 0.625; N 1.543 1.089 -0.615; N 0.088 1.594 0.805; N -2.307 -0.199 -0.162; N 0.966 2.117 0.004; C -2.610 3.386 -3.626; C -3.513 -3.225 3.630; C 4.515 1.792 -3.503; C -2.597 3.979 2.968; C -3.487 3.003 -2.605; C -1.373 2.750 -3.750; C -4.159 -2.121 3.066; C -2.237 -3.576 3.183; C 3.652 2.827 -3.131; C 4.379 0.537 -2.905; C -2.411 2.631 3.287; C -1.872 4.548 1.915; C -3.139 1.997 -1.709; C -1.012 1.738 -2.863; C -3.545 -1.366 2.070; C -1.613 -2.834 2.184; C 2.658 2.620 -2.178; C 3.393 0.317 -1.946; C -1.505 1.858 2.564; C -0.968 3.788 1.182; C -1.896 1.351 -1.842; C -2.261 -1.725 1.621; C 2.527 1.357 -1.576; C -0.773 2.434 1.513; C 3.464 -0.741 2.510; C 2.502 -3.056 2.253; C 1.478 -1.432 3.902; C 1.036 -2.164 -3.598; C -0.338 -3.711 -2.153; C 2.159 -3.588 -1.831; C 2.171 -1.580 2.535; C 0.896 -2.788 -2.196; H -2.890 4.183 -4.318; H -4.001 -3.806 4.416; H 5.286 1.962 -4.256; H -3.311 4.582 3.532; H -4.450 3.507 -2.498; H -0.680 3.044 -4.541; H -5.154 -1.836 3.414; H -1.724 -4.439 3.613; H 3.747 3.809 -3.599; H 5.049 -0.279 -3.184; H -2.975 2.177 4.104; H -2.026 5.598 1.655; H -3.806 1.712 -0.895; H -0.049 1.231 -2.951; H -4.040 -0.496 1.638; H -0.620 -3.103 1.818; H 1.974 3.421 -1.897; H 3.281 -0.656 -1.464; H -1.347 0.804 2.806; H -0.419 4.218 0.344; H 3.967 -0.838 1.536; H 4.151 -1.083 3.300; H 3.233 0.322 2.677; H 1.587 -3.667 2.247; H 3.178 -3.455 3.026; H 2.991 -3.156 1.272; H 0.534 -1.997 3.922; H 1.251 -0.373 4.097; H 2.129 -1.808 4.708; H 0.126 -1.599 -3.851; H 1.187 -2.949 -4.356; H 1.892 -1.474 -3.631; H -1.249 -3.141 -2.387; H -0.452 -4.154 -1.152; H -0.227 -4.522 -2.890; H 3.048 -2.938 -1.835; H 2.324 -4.400 -2.557; H 2.055 -4.029 -0.828"}}}, "run_times": ["r²SCAN single point on a molecule, to choose its spin, in VASP, 2 runs (79 atoms): 136 to 549 s each on 32 vCPUs (AMD EPYC).", "rev-vdW-DF2 relaxation of a crystal and its cell in VASP (158 atoms): 4,616 s on 16 vCPUs (AMD EPYC).", "single points on a crystal, up to r²SCAN+rVV10, in VASP (158 atoms): 1,219 s on 16 vCPUs (AMD EPYC).", "single points on a crystal, up to PBE0, in VASP (158 atoms): 4,508 s on 16 vCPUs (Intel Xeon).", "rev-vdW-DF2 single point on a molecule in its crystal's shape, in VASP (79 atoms): 213 s on 32 vCPUs (AMD EPYC).", "a search of a molecule's shapes, with the learned potential OrbMol-v2 (79 atoms): 528 s on 8 vCPUs (AMD EPYC).", "rev-vdW-DF2 relaxation of a molecule in VASP, 2 runs (79 atoms): 1,487 to 4,442 s each on 32 vCPUs (Intel Xeon).", "single points on a molecule, up to r²SCAN+rVV10, in VASP (79 atoms): 779 s on 32 vCPUs (AMD EPYC).", "single points on a molecule, up to PBE0, in VASP (79 atoms): 1,423 s on 32 vCPUs (AMD EPYC)."]}